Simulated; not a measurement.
{"formula": "V11W2", "space_group": "R-3m", "property": "electric field gradients and quadrupole couplings", "method": {"name": "r²SCAN", "program": "dft", "known_error": "In our tests on 74 crystals, none a known magnet or with a U, 83 quadrupole couplings lay typically 10% from the measured ones, but small ones can be far off, and in four salts with nearly degenerate d orbitals Fe's Mössbauer splittings were mostly 1.6 to 3 times too large."}, "notes": ["The gradients are for atoms at rest. Vzz is the tensor's principal value of largest size. A coupling is the size of eQVzz/h, for the isotope's tabulated quadrupole moment Q (Stone, IAEA, INDC(NDS)-0833, 2021). A site's number counts its element's sites in the structure's order.", "Spin–orbit coupling is left out, which can move the gradients at and beside W. In our tests it moved some heavy elements' by next to nothing, and Bi's in Bi₂Se₃ by over half.", "We haven't compared a gradient at W with measurement, so the known error doesn't cover it.", "The gradients are those of the magnetic state, whose order, uneven filling of the orbitals or slight distortion can give a site a gradient or an asymmetry that the structure's symmetry forbids. Where it makes a site's atoms differ, the largest is given. An NQR line leaves out the hyperfine field of that order, which would split it.", "The remaining notes are on the crystal's structure and ground state.", "r²SCAN can give a metal moments that are too large, or that the real one lacks, and can choose the wrong order."], "caution": "Some of these results are doubtful; see the notes after them.", "structure": {"cell": {"a": 4.885, "c": 26.453}, "sites": [["V", "3a", 0, 0, 0], ["V", "6c", 0, 0, 0.1678], ["V", "6c", 0, 0, 0.457], ["V", "18h", 0.1653, 0.8347, 0.7435], ["W", "6c", 0, 0, 0.3518]], "relaxed_in": "r²SCAN", "starting_structure": "a calculated one from the Open Quantum Materials Database"}, "values": {"sites": {"V1": {"Vzz_1e21_V_per_m2": 2.1, "asymmetry": 0.0, "Vzz_axis": "along c", "isotope": "51V", "quadrupole_coupling_size_MHz": 2.65, "highest_NQR_line_MHz": 0.567}, "V2": {"Vzz_1e21_V_per_m2": -3.68, "asymmetry": 0.0, "Vzz_axis": "along c", "isotope": "51V", "quadrupole_coupling_size_MHz": 4.63, "highest_NQR_line_MHz": 0.993}, "V3": {"Vzz_1e21_V_per_m2": 3.57, "asymmetry": 0.0, "Vzz_axis": "along c (towards a neighbouring V)", "isotope": "51V", "quadrupole_coupling_size_MHz": 4.48, "highest_NQR_line_MHz": 0.961}, "V4": {"Vzz_1e21_V_per_m2": 3.22, "asymmetry": 0.15, "Vzz_axis": "at 31° to its shortest bond (to V)", "isotope": "51V", "quadrupole_coupling_size_MHz": 4.04, "highest_NQR_line_MHz": 0.864}, "W": {"Vzz_1e21_V_per_m2": 1.33, "asymmetry": 0.0}}}, "ground_state": {"method": "r²SCAN", "program": "dft", "energy_above_hull_meV_per_atom": 56, "magnetic_order": "ferrimagnetic", "kind_of_order_is_decided_in_this_method": false}, "notes_on_the_results": {"notes": ["By Löwdin's projections, V2's d orbitals hold 3.88 electrons, and dxy + dx²−y² − (dxz + dyz)/2 − dz² is −0.14, with z along the axis of Vzz; V3's d orbitals hold 3.95 electrons, and dxy + dx²−y² − (dxz + dyz)/2 − dz² is −0.14, with z along the axis of Vzz; V4's d orbitals hold 4.07 electrons, and dxy + dx²−y² − (dxz + dyz)/2 − dz² is −0.19, with z along the axis of Vzz. These counts move charge from anions to cations, so they compare only between sites with like neighbours, and to about 0.03 electron. A positive imbalance makes Vzz more positive, but uneven p orbitals, which aren't counted, often outweigh it.", "At W, a coarser mesh of k-points may change the gradient by up to a quarter, or by 0.04 × 10²¹ V/m² where it is small.", "The remaining notes are on the crystal's structure and ground state.", "The magnetic order is undecided, since the lowest states are too close to rank with confidence."]}, "run_times": {"this_property": ["r²SCAN single point with electric field gradients, 2 runs (13 atoms, spin-polarised): 26 s (500 k-points) and 55 s (1,323 k-points) on 16 vCPUs (AMD EPYC).", "r²SCAN single point (13 atoms, 512 k-points, spin-polarised): 57 s on 16 vCPUs (AMD EPYC).", "Together these used 37 vCPU-minutes."]}}